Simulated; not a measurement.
{"formula": "Cd0.486Zn0.514Te", "space_group": "F-43m", "property": "random alloy", "of": {"alloy": "Cd1-xZnxTe", "x": 0.514}, "method": {"name": "r²SCAN+rVV10 on a special quasirandom cell of 70 atoms, at 0 K and without the entropy of mixing; the gap is HSE06's without spin–orbit coupling, self-consistent on one k-point, plus what a dense mesh adds in the end members, and with degenerate band edges averaged", "program": "The DFT code, and icet 4.0 for the arrangement", "known_error": "In our tests on 14 alloys of tetrahedral semiconductors, the gap (with spin–orbit coupling, where that was calculated) was on average 0.2 eV narrower than the measured one (mostly at low temperature); outside the nitrides the bowing was on average 0.1 eV off, and usually too small; and six alloys' interaction parameters lay on average 0.03 eV from those fitted to phase diagrams, usually above."}, "notes": ["The gap with spin–orbit coupling is HSE06's, less the 0.27 eV that the coupling takes from the end members' gaps in r²SCAN+rVV10, in proportion.", "The distances are means over each shared site's 4 nearest atoms.", "The formation energy is relative to hcp Cd, hcp Zn and trigonal Te.", "Our list of phases has no other structure of this formula, so none was compared."], "values": {"band_gap_eV": 1.89, "band_gap_with_spin_orbit_eV": 1.62, "gap_type": "direct", "valence_top_at": "Γ", "conduction_bottom_at": "Γ", "bowing_at_this_x_eV": 0.27, "end_members_gaps_in_this_structure_eV": {"CdTe": 1.57, "ZnTe": 2.32}, "mixing_energy_meV_per_atom": 9.2, "interaction_parameter_eV_per_shared_site": 0.073, "formation_energy_eV_per_atom": -0.516, "density_g_per_cm3": 5.76, "volume_Å3_per_atom": 31.09, "volume_above_vegards_law_percent": -0.3, "mean_nearest_neighbour_distances_Å": {"Cd–Te": 2.81, "Zn–Te": 2.65}}, "structure": {"cell": {"a": 6.289}, "sites": [[{"Cd": 0.486, "Zn": 0.514}, "4a", 0, 0, 0], ["Te", "4c", 0.25, 0.25, 0.25]], "relaxed_in": "r²SCAN+rVV10", "starting_structure": "one between the relaxed CdTe and ZnTe, both begun in the structure of CdTe, which is a measured one from the Crystallography Open Database"}, "ground_state": {"method": "r²SCAN+rVV10", "program": "dft", "energy_above_hull_meV_per_atom": 9}, "notes_on_the_results": {"notes": ["The structure is the supercell's average, in CdTe's symmetry, and the atoms lie up to 0.27 Å from its sites. A learned potential took the relaxation's first steps, and DFT finished it."]}, "run_times": {"this_property": ["r²SCAN+rVV10 single point, 7 runs (2 atoms): from 3 s (8×8×8 k-mesh) to 13 s (5×5×5 k-mesh) on 4 vCPUs, summing to 52 s.", "r²SCAN+rVV10 relaxation, 2 runs (2 atoms): 12 s (5×5×5 k-mesh, 5 steps) and 14 s (6×6×6 k-mesh, 4 steps) on 4 vCPUs (Intel Xeon).", "r²SCAN+rVV10 relaxation (70 atoms, 2×2×2 k-mesh, 4 steps): 6.4 min on 16 vCPUs (AMD EPYC).", "r²SCAN+rVV10 single point with band energies, 6 runs (2 atoms): from 2 s (5×5×5 k-mesh, bands at 2 k-points) to 11 s (35 k-points, bands at 5 k-points) on 4 vCPUs, summing to 34 s.", "r²SCAN+rVV10 single point with band energies (70 atoms, 1 k-point, bands at 5 k-points): 2.4 min on 16 vCPUs (AMD EPYC).", "r²SCAN+rVV10+SOC single point with band energies, 4 runs (2 atoms): from 8 s (35 k-points, bands at 5 k-points) to 15 s (5×5×5 k-mesh, bands at 6 k-points) on 4 vCPUs, summing to 49 s.", "The learned potential PET-MAD, first guess at the structure, which DFT may not use (2 atoms): 9 s on 4 vCPUs (Intel Xeon).", "The learned potential PET-MAD, relaxations of the shaken end members, with the choice of their supercell (70 atoms): 24 s on 4 vCPUs (Intel Xeon).", "HSE06 single point with band energies, 4 runs (2 atoms, bands at 5 k-points): from 10 s (6×6×6 k-mesh) to 15 s (35 k-points) on 16 vCPUs, summing to 48 s.", "icet and the learned potential PET-MAD, search for a special quasirandom structure, and its relaxation to start DFT from (70 atoms): 21 s on 4 vCPUs (AMD EPYC).", "HSE06 single point with unfolded bands (70 atoms, 1 k-point, bands at 2 k-points): 12 min on 32 vCPUs (AMD EPYC).", "Together these used 9.1 vCPU-hours.", "Of these, the runs added for a random alloy's supercell used 9.0 vCPU-hours.", "Its runs, timed or not, include those on its pure end members."]}}